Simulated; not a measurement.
{"formula": "TaGe2", "space_group": "P6_222", "property": "dilute substitutional solute", "of": {"solute": "B", "on_the_site_of": "Ge"}, "method": {"name": "r²SCAN supercell, relaxed in a fixed cell and corrected for its strain", "program": "dft", "known_error": "In pure non-magnetic metals, plain r²SCAN missed 22 measured heats of solution by 0.13 eV on average and up to 0.5, 32 changes of volume by 0.6 Å³ and up to 3.8, with transition metals' the worst, and 18 bindings with a vacancy by 0.07 eV and up to 0.2, and all three heats at saturation were 0.3 to 0.7 eV too high; no compound was checked."}, "notes": ["One atom of B took the place of one of Ge in a supercell of 72 atoms that repeats every 9.9 Å, and the atoms were relaxed in the fixed cell.", "The values leave out spin–orbit coupling."], "values": {"replaces": "Ge", "heat_of_solution_from_its_element_eV": 1.3, "chemical_potential_of_the_replaced_atom_for_that_heat_from_its_element_eV": 0.0, "heat_of_solution_at_saturation_eV": 2.71, "change_of_volume_Å3_per_solute_atom": -8.0}, "structure": {"cell": {"a": 4.97, "c": 6.744}, "sites": [["Ta", "3c", 0.5, 0, 0], ["Ge", "6i", 0.1636, 0.3272, 0]], "relaxed_in": "r²SCAN", "starting_structure": "a measured one from the Crystallography Open Database"}, "ground_state": {"method": "r²SCAN", "program": "dft", "energy_above_hull_meV_per_atom": 26, "magnetic_order": "none"}, "notes_on_the_results": {"notes": ["Its heat of solution on Ge is 1.30 eV, counted from α-rhombohedral B (space group R-3m). By these energies the host lies above a mixture of other phases, and so can't grow in equilibrium. The conditions that those would set stand in for its growth, with a chemical potential, counted from the element at 0 K, of 0.00 eV for Ge. At saturation the heat on Ge is 2.71 eV, with chemical potentials, counted from the elements at 0 K, of −1.41 eV for B and 0.00 eV for Ge, in equilibrium with elemental Ge, solid Ta₅Ge₃ from our own calculations and solid Ta₁₀Ge₆B (structure by analogy). That heat depends on how stable solid Ta₅Ge₃ and solid Ta₁₀Ge₆B really are, for which only a predicted structure was used. The higher the heat at saturation, the less dissolves there. The other elements' sites weren't calculated, and may be cheaper. The host lies 26 meV per atom above its competing phases of other formulas, and is taken as level with them for the chemical potentials, which is a convention: setting them by the host and some of those phases could move a heat by many times that much.", "Relaxing moves the nearest atoms: 5 Ge by 0.04 to 0.16 Å inwards; 5 Ta by 0.02 to 0.13 Å inwards. The B ends 0.16 Å off the site, and as nearest neighbours has 5 Ta at 2.50 to 2.92 Å and 5 Ge at 2.54 to 2.92 Å. By the cell's stress and the host's bulk modulus, each atom of B would shrink the crystal by 8.0 Å³, or 50% of a mean atom's volume. For the fixed cell's strain, 0.02 eV has been taken off its energy there. This state has no moments, and no run started with one on the solute.", "No site between the atoms was calculated, and B usually prefers one in a metal. The cell was relaxed again after the B had been pushed 0.3 Å off its place, so that no symmetry could hold it. That gained no more than 0.02 eV. A lower form may still have been missed. Zero-point motion and the entropy of vibrations are left out."]}, "run_times": {"this_property": ["Choice of a supercell: 2 s on 16 vCPUs (AMD EPYC).", "r²SCAN single point (9 atoms, 1,440 k-points): 32 s on 4 vCPUs (AMD EPYC).", "r²SCAN single point, 2 runs (9 atoms, 1,440 k-points): 25 s each on 4 vCPUs (AMD EPYC).", "r²SCAN single point, 2 runs (72 atoms): 1.8 min (18 k-points, spin-polarised) and 4.3 min (180 k-points) on 16 vCPUs (AMD EPYC).", "r²SCAN relaxation in a fixed cell, 3 runs (72 atoms, 18 k-points): from 46 s (4 steps) to 2.2 min (6 steps) on 16 vCPUs (AMD EPYC), summing to 4.3 min.", "Together these used 2.9 vCPU-hours.", "Its runs, timed or not, include those on the perfect crystal, but not any shared ones behind its elements' energies and its competing phases."]}}